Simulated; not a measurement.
{"series": "Ge in the voids of amorphous Ti–Si–N with 43 to 50% N", "what_changes": "the share of Si", "about": "These values are gathered from the members' own records, and the series may have further members that aren't given here. A pair of members is compared in the methods that have both. The methods disagree on it if two put it in opposite orders, each by more than any stated margin, and it's otherwise too close to tell if one is within that margin. Signs are counted likewise. A percentage is null where the mean size is within the margin. Agreement between methods doesn't show that they're right.", "quantities": [{"quantity": "the mean solution energy of an extra atom that was put into a void, against its element, in eV", "methods_and_checks": ["Plane-wave PAW DFT, on paths that a learned potential proposed, in cells of 100 to 120 atoms that learned potentials quenched. The other methods are single points on them, and PBEsol's and RPBE's are scaled to their own volumes. This missed its check. It rests on three loose measurements of Cu's activation energy, with a mark of 25% on average. The last probably includes the energy of solution, and our mean top over the element is 58% under it. We found no value that we could use for amorphous Ta–N, Ta–Si–N, Ti–Si–N, W–N or a carbide. In 32 scored cases in metallic glasses the same barrier was on average 53% off, and too low in all. So these single hops' barriers and rates shouldn't be taken for those of long-range diffusion. No solution energy was checked. Sites differ, so in nitrides and carbides a case's mean solution energy has a standard error of about 0.24 eV (34% of its typical size), and its mean barrier one of 0.23 eV (18%). In other hosts those are 0.16 eV (26%) and 0.18 eV (16%)."], "members": [{"member": "amorphous TiN", "note": "3 of 4 places gave a value. In 1 of 4 places it took a host atom's site. Its record has doubts on 1 of 4 places.", "r²SCAN": 1.2, "PBEsol": 0.83, "RPBE": 1.27}, {"member": "amorphous Ti₄₂Si₈N₅₀", "note": "In 1 of 6 places it took a host atom's site. Its record has doubts on 2 of 6 places.", "r²SCAN": 0.8, "PBEsol": 0.52, "RPBE": 0.95}, {"member": "amorphous Ti₃₅Si₂₂N₄₃"}]}, {"quantity": "the mean barrier of the lowest single hop that was found from where it came to rest, in eV", "methods_and_checks": ["Plane-wave PAW DFT, on paths that a learned potential proposed, in cells of 100 to 120 atoms that learned potentials quenched. The other methods are single points on them, and PBEsol's and RPBE's are scaled to their own volumes. This missed its check. It rests on three loose measurements of Cu's activation energy, with a mark of 25% on average. The last probably includes the energy of solution, and our mean top over the element is 58% under it. We found no value that we could use for amorphous Ta–N, Ta–Si–N, Ti–Si–N, W–N or a carbide. In 32 scored cases in metallic glasses the same barrier was on average 53% off, and too low in all. So these single hops' barriers and rates shouldn't be taken for those of long-range diffusion. No solution energy was checked. Sites differ, so in nitrides and carbides a case's mean solution energy has a standard error of about 0.24 eV (34% of its typical size), and its mean barrier one of 0.23 eV (18%). In other hosts those are 0.16 eV (26%) and 0.18 eV (16%)."], "members": [{"member": "amorphous TiN", "note": "3 of 4 places gave a value. In 1 of 4 places it took a host atom's site. Its record has doubts on 1 of 4 places.", "r²SCAN": 1.12, "PBEsol": 1.14, "RPBE": 1.03}, {"member": "amorphous Ti₄₂Si₈N₅₀", "note": "In 1 of 6 places it took a host atom's site. Its record has doubts on 2 of 6 places.", "r²SCAN": 1.77, "PBEsol": 1.48, "RPBE": 1.53}, {"member": "amorphous Ti₃₅Si₂₂N₄₃"}]}, {"quantity": "the mean energy at that hop's top, against the guest's element, in eV", "methods_and_checks": ["Plane-wave PAW DFT, on paths that a learned potential proposed, in cells of 100 to 120 atoms that learned potentials quenched. The other methods are single points on them, and PBEsol's and RPBE's are scaled to their own volumes. This missed its check. It rests on three loose measurements of Cu's activation energy, with a mark of 25% on average. The last probably includes the energy of solution, and our mean top over the element is 58% under it. We found no value that we could use for amorphous Ta–N, Ta–Si–N, Ti–Si–N, W–N or a carbide. In 32 scored cases in metallic glasses the same barrier was on average 53% off, and too low in all. So these single hops' barriers and rates shouldn't be taken for those of long-range diffusion. No solution energy was checked. Sites differ, so in nitrides and carbides a case's mean solution energy has a standard error of about 0.24 eV (34% of its typical size), and its mean barrier one of 0.23 eV (18%). In other hosts those are 0.16 eV (26%) and 0.18 eV (16%)."], "members": [{"member": "amorphous TiN", "note": "3 of 4 places gave a value. In 1 of 4 places it took a host atom's site. Its record has doubts on 1 of 4 places.", "r²SCAN": 2.32, "PBEsol": 1.97, "RPBE": 2.3}, {"member": "amorphous Ti₄₂Si₈N₅₀", "note": "In 1 of 6 places it took a host atom's site. Its record has doubts on 2 of 6 places.", "r²SCAN": 2.57, "PBEsol": 2.0, "RPBE": 2.48}, {"member": "amorphous Ti₃₅Si₂₂N₄₃"}]}]}